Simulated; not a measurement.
{"series": "A molecule breaks one of a surface atom's bonds (the etchant: HX; the proton's relay: none; the surface: Ge(100)-(2×1), with one H on each dimer atom; the site: 1; the bond: to *Ge (a back bond); the atom's end groups: X₂; the atom's bonds to the solid: 2; the earlier steps: 1 × HX)", "what_changes": "the halogen X", "about": "These values are gathered from the members' own records, and the series may have further members that aren't given here. A pair of members is compared in the methods that have both. The methods disagree on it if two put it in opposite orders, each by more than any stated margin, and it's otherwise too close to tell if one is within that margin. Signs are counted likewise. A percentage is null where the mean size is within the margin. Agreement between methods doesn't show that they're right.", "quantities": [{"quantity": "the barrier from the lowest earlier minimum on the surface to the saddle, in eV", "methods_and_checks": [{"for": ["F", "I"], "about": "Plane-wave PAW DFT on slabs in VASP 6.6.1, with no zero-point terms. A learned potential proposed the structures, r²SCAN+rVV10 converged them, and any other method is a single point on those. Where 17 saddles from the same search were set against experiments, mostly for small molecules on silicon and metals, r²SCAN+rVV10's energy from the gas was off by 0.38 eV on average (70% of their mean size), and too low in 16. Against seven measured activation energies of eliminations from silanes, halodisilanes and germanes in the gas, r²SCAN+rVV10 with zero-point terms was off by 0.18 eV on average (8%), and missed our mark on the changes between like reactions (0.28 eV off, or about 100% of their mean size). On those molecules ωB97M-V (7%) and CCSD(T) (5%) met our marks. The highest step of one atom's removal didn't predict the measured activation energies of eight whole etches of Si and SiO₂, and missed our mark. Three of those, all by halogens or their atoms, had a stage for which no path to a stable product was found, and the other five were off by 0.8 eV on average (about 80%). These checks, and any counts of repeated searches, are from calculations in our DFT code, another code. The quickest 26 of 28 steps that were searched afresh in both codes had the same sort of outcome, though in one a search found only a part of the path. Their r²SCAN+rVV10 barriers and other energies differed by a mean 0.018 eV (under 2%), and by at most 0.05 eV but for two reaction energies (0.13 and 0.28 eV), whose searches probably found different products. The other 2 weren't compared. RPBE has no dispersion term, so can put a state that dispersion binds, as it does a large adsorbed molecule, far too high. The methods' agreement is therefore also counted without it. A value “on a cluster” is a hybrid's on the slab, corrected to the named method on a cluster that is cut from it, and so isn't independent of that hybrid's."}, {"for": ["Cl", "Br"], "about": "Plane-wave PAW DFT on slabs in VASP 6.6.1, with no zero-point terms. A learned potential proposed the structures, r²SCAN+rVV10 converged them, and any other method is a single point on those. Where 17 saddles from the same search were set against experiments, mostly for small molecules on silicon and metals, r²SCAN+rVV10's energy from the gas was off by 0.38 eV on average (70% of their mean size), and too low in 16. Against seven measured activation energies of eliminations from silanes, halodisilanes and germanes in the gas, r²SCAN+rVV10 with zero-point terms was off by 0.18 eV on average (8%), and missed our mark on the changes between like reactions (0.28 eV off, or about 100% of their mean size). On those molecules ωB97M-V (7%) and CCSD(T) (5%) met our marks. The highest step of one atom's removal didn't predict the measured activation energies of eight whole etches of Si and SiO₂, and missed our mark. Three of those, all by halogens or their atoms, had a stage for which no path to a stable product was found, and the other five were off by 0.8 eV on average (about 80%). These checks, and any counts of repeated searches, are from calculations in our DFT code, another code. The quickest 26 of 28 steps that were searched afresh in both codes had the same sort of outcome, though in one a search found only a part of the path. Their r²SCAN+rVV10 barriers and other energies differed by a mean 0.018 eV (under 2%), and by at most 0.05 eV but for two reaction energies (0.13 and 0.28 eV), whose searches probably found different products. The other 2 weren't compared. RPBE has no dispersion term, so can put a state that dispersion binds, as it does a large adsorbed molecule, far too high. The methods' agreement is therefore also counted without it."}], "members": [{"member": "F", "r²SCAN+rVV10": 1.84, "HSE06-D3(BJ)": 2.03, "rev-vdW-DF2": 1.79, "RPBE": 1.82, "ωB97M-V on a cluster": 2.12}, {"member": "Cl", "note": "No path was found."}, {"member": "Br", "note": "No path was found."}, {"member": "I", "note": "Its own record lists a doubt.", "r²SCAN+rVV10": 1.24, "HSE06-D3(BJ)": 1.31, "rev-vdW-DF2": 1.08, "RPBE": 1.36, "ωB97M-V on a cluster": 1.47}], "agreement": {"margin": 0.03, "all methods but RPBE and ωB97M-V on a cluster": {"on_each_member's_sign": {"agree": 2, "disagree": 0}, "on_each_pair's_order": {"agree": 1, "disagree": 0}}, "all methods": {"on_each_member's_sign": {"agree": 2, "disagree": 0}, "on_each_pair's_order": {"agree": 1, "disagree": 0}}, "HSE06-D3(BJ) against r²SCAN+rVV10": {"on_each_member's_sign": {"agree": 2, "disagree": 0}, "on_each_pair's_order": {"agree": 1, "disagree": 0}, "mean_difference": 0.13, "mean_absolute_difference_as_percent_of_the_mean_size": 8.4, "mean_absolute_difference_in_changes_between_members_as_percent_of_their_mean_size": 20.0}, "rev-vdW-DF2 against r²SCAN+rVV10": {"on_each_member's_sign": {"agree": 2, "disagree": 0}, "on_each_pair's_order": {"agree": 1, "disagree": 0}, "mean_difference": -0.105, "mean_absolute_difference_as_percent_of_the_mean_size": 6.8, "mean_absolute_difference_in_changes_between_members_as_percent_of_their_mean_size": 18.3}, "RPBE against r²SCAN+rVV10": {"on_each_member's_sign": {"agree": 2, "disagree": 0}, "on_each_pair's_order": {"agree": 1, "disagree": 0}, "mean_difference": 0.05, "mean_absolute_difference_as_percent_of_the_mean_size": 4.5, "mean_absolute_difference_in_changes_between_members_as_percent_of_their_mean_size": 23.3}, "ωB97M-V on a cluster against r²SCAN+rVV10": {"on_each_member's_sign": {"agree": 2, "disagree": 0}, "on_each_pair's_order": {"agree": 1, "disagree": 0}, "mean_difference": 0.255, "mean_absolute_difference_as_percent_of_the_mean_size": 16.6, "mean_absolute_difference_in_changes_between_members_as_percent_of_their_mean_size": 8.3}}}, {"quantity": "the largest rise on the whole way from the reactants to the products, any desorption included, in eV", "methods_and_checks": [{"for": ["F", "I"], "about": "Plane-wave PAW DFT on slabs in VASP 6.6.1, with no zero-point terms. A learned potential proposed the structures, r²SCAN+rVV10 converged them, and any other method is a single point on those. Where 17 saddles from the same search were set against experiments, mostly for small molecules on silicon and metals, r²SCAN+rVV10's energy from the gas was off by 0.38 eV on average (70% of their mean size), and too low in 16. Against seven measured activation energies of eliminations from silanes, halodisilanes and germanes in the gas, r²SCAN+rVV10 with zero-point terms was off by 0.18 eV on average (8%), and missed our mark on the changes between like reactions (0.28 eV off, or about 100% of their mean size). On those molecules ωB97M-V (7%) and CCSD(T) (5%) met our marks. The highest step of one atom's removal didn't predict the measured activation energies of eight whole etches of Si and SiO₂, and missed our mark. Three of those, all by halogens or their atoms, had a stage for which no path to a stable product was found, and the other five were off by 0.8 eV on average (about 80%). These checks, and any counts of repeated searches, are from calculations in our DFT code, another code. The quickest 26 of 28 steps that were searched afresh in both codes had the same sort of outcome, though in one a search found only a part of the path. Their r²SCAN+rVV10 barriers and other energies differed by a mean 0.018 eV (under 2%), and by at most 0.05 eV but for two reaction energies (0.13 and 0.28 eV), whose searches probably found different products. The other 2 weren't compared. RPBE has no dispersion term, so can put a state that dispersion binds, as it does a large adsorbed molecule, far too high. The methods' agreement is therefore also counted without it. A value “on a cluster” is a hybrid's on the slab, corrected to the named method on a cluster that is cut from it, and so isn't independent of that hybrid's."}, {"for": ["Cl", "Br"], "about": "Plane-wave PAW DFT on slabs in VASP 6.6.1, with no zero-point terms. A learned potential proposed the structures, r²SCAN+rVV10 converged them, and any other method is a single point on those. Where 17 saddles from the same search were set against experiments, mostly for small molecules on silicon and metals, r²SCAN+rVV10's energy from the gas was off by 0.38 eV on average (70% of their mean size), and too low in 16. Against seven measured activation energies of eliminations from silanes, halodisilanes and germanes in the gas, r²SCAN+rVV10 with zero-point terms was off by 0.18 eV on average (8%), and missed our mark on the changes between like reactions (0.28 eV off, or about 100% of their mean size). On those molecules ωB97M-V (7%) and CCSD(T) (5%) met our marks. The highest step of one atom's removal didn't predict the measured activation energies of eight whole etches of Si and SiO₂, and missed our mark. Three of those, all by halogens or their atoms, had a stage for which no path to a stable product was found, and the other five were off by 0.8 eV on average (about 80%). These checks, and any counts of repeated searches, are from calculations in our DFT code, another code. The quickest 26 of 28 steps that were searched afresh in both codes had the same sort of outcome, though in one a search found only a part of the path. Their r²SCAN+rVV10 barriers and other energies differed by a mean 0.018 eV (under 2%), and by at most 0.05 eV but for two reaction energies (0.13 and 0.28 eV), whose searches probably found different products. The other 2 weren't compared. RPBE has no dispersion term, so can put a state that dispersion binds, as it does a large adsorbed molecule, far too high. The methods' agreement is therefore also counted without it."}], "members": [{"member": "F", "r²SCAN+rVV10": 1.84, "HSE06-D3(BJ)": 2.03, "rev-vdW-DF2": 1.79, "RPBE": 1.82, "ωB97M-V on a cluster": 2.12}, {"member": "Cl", "note": "No path was found."}, {"member": "Br", "note": "No path was found."}, {"member": "I", "note": "Its own record lists a doubt.", "r²SCAN+rVV10": 1.24, "HSE06-D3(BJ)": 1.31, "rev-vdW-DF2": 1.08, "RPBE": 1.55, "ωB97M-V on a cluster": 1.47}], "agreement": {"margin": 0.03, "all methods but RPBE and ωB97M-V on a cluster": {"on_each_member's_sign": {"agree": 2, "disagree": 0}, "on_each_pair's_order": {"agree": 1, "disagree": 0}}, "all methods": {"on_each_member's_sign": {"agree": 2, "disagree": 0}, "on_each_pair's_order": {"agree": 1, "disagree": 0}}, "HSE06-D3(BJ) against r²SCAN+rVV10": {"on_each_member's_sign": {"agree": 2, "disagree": 0}, "on_each_pair's_order": {"agree": 1, "disagree": 0}, "mean_difference": 0.13, "mean_absolute_difference_as_percent_of_the_mean_size": 8.4, "mean_absolute_difference_in_changes_between_members_as_percent_of_their_mean_size": 20.0}, "rev-vdW-DF2 against r²SCAN+rVV10": {"on_each_member's_sign": {"agree": 2, "disagree": 0}, "on_each_pair's_order": {"agree": 1, "disagree": 0}, "mean_difference": -0.105, "mean_absolute_difference_as_percent_of_the_mean_size": 6.8, "mean_absolute_difference_in_changes_between_members_as_percent_of_their_mean_size": 18.3}, "RPBE against r²SCAN+rVV10": {"on_each_member's_sign": {"agree": 2, "disagree": 0}, "on_each_pair's_order": {"agree": 1, "disagree": 0}, "mean_difference": 0.145, "mean_absolute_difference_as_percent_of_the_mean_size": 10.7, "mean_absolute_difference_in_changes_between_members_as_percent_of_their_mean_size": 55.0}, "ωB97M-V on a cluster against r²SCAN+rVV10": {"on_each_member's_sign": {"agree": 2, "disagree": 0}, "on_each_pair's_order": {"agree": 1, "disagree": 0}, "mean_difference": 0.255, "mean_absolute_difference_as_percent_of_the_mean_size": 16.6, "mean_absolute_difference_in_changes_between_members_as_percent_of_their_mean_size": 8.3}}}, {"quantity": "the saddle's energy from the gas, in eV", "methods_and_checks": [{"for": ["F", "I"], "about": "Plane-wave PAW DFT on slabs in VASP 6.6.1, with no zero-point terms. A learned potential proposed the structures, r²SCAN+rVV10 converged them, and any other method is a single point on those. Where 17 saddles from the same search were set against experiments, mostly for small molecules on silicon and metals, r²SCAN+rVV10's energy from the gas was off by 0.38 eV on average (70% of their mean size), and too low in 16. Against seven measured activation energies of eliminations from silanes, halodisilanes and germanes in the gas, r²SCAN+rVV10 with zero-point terms was off by 0.18 eV on average (8%), and missed our mark on the changes between like reactions (0.28 eV off, or about 100% of their mean size). On those molecules ωB97M-V (7%) and CCSD(T) (5%) met our marks. The highest step of one atom's removal didn't predict the measured activation energies of eight whole etches of Si and SiO₂, and missed our mark. Three of those, all by halogens or their atoms, had a stage for which no path to a stable product was found, and the other five were off by 0.8 eV on average (about 80%). These checks, and any counts of repeated searches, are from calculations in our DFT code, another code. The quickest 26 of 28 steps that were searched afresh in both codes had the same sort of outcome, though in one a search found only a part of the path. Their r²SCAN+rVV10 barriers and other energies differed by a mean 0.018 eV (under 2%), and by at most 0.05 eV but for two reaction energies (0.13 and 0.28 eV), whose searches probably found different products. The other 2 weren't compared. RPBE has no dispersion term, so can put a state that dispersion binds, as it does a large adsorbed molecule, far too high. The methods' agreement is therefore also counted without it. A value “on a cluster” is a hybrid's on the slab, corrected to the named method on a cluster that is cut from it, and so isn't independent of that hybrid's."}, {"for": ["Cl", "Br"], "about": "Plane-wave PAW DFT on slabs in VASP 6.6.1, with no zero-point terms. A learned potential proposed the structures, r²SCAN+rVV10 converged them, and any other method is a single point on those. Where 17 saddles from the same search were set against experiments, mostly for small molecules on silicon and metals, r²SCAN+rVV10's energy from the gas was off by 0.38 eV on average (70% of their mean size), and too low in 16. Against seven measured activation energies of eliminations from silanes, halodisilanes and germanes in the gas, r²SCAN+rVV10 with zero-point terms was off by 0.18 eV on average (8%), and missed our mark on the changes between like reactions (0.28 eV off, or about 100% of their mean size). On those molecules ωB97M-V (7%) and CCSD(T) (5%) met our marks. The highest step of one atom's removal didn't predict the measured activation energies of eight whole etches of Si and SiO₂, and missed our mark. Three of those, all by halogens or their atoms, had a stage for which no path to a stable product was found, and the other five were off by 0.8 eV on average (about 80%). These checks, and any counts of repeated searches, are from calculations in our DFT code, another code. The quickest 26 of 28 steps that were searched afresh in both codes had the same sort of outcome, though in one a search found only a part of the path. Their r²SCAN+rVV10 barriers and other energies differed by a mean 0.018 eV (under 2%), and by at most 0.05 eV but for two reaction energies (0.13 and 0.28 eV), whose searches probably found different products. The other 2 weren't compared. RPBE has no dispersion term, so can put a state that dispersion binds, as it does a large adsorbed molecule, far too high. The methods' agreement is therefore also counted without it."}], "members": [{"member": "F", "r²SCAN+rVV10": 1.36, "HSE06-D3(BJ)": 1.62, "rev-vdW-DF2": 1.35, "RPBE": 1.68, "ωB97M-V on a cluster": 1.71}, {"member": "Cl", "note": "No path was found."}, {"member": "Br", "note": "No path was found."}, {"member": "I", "note": "Its own record lists a doubt.", "r²SCAN+rVV10": 0.98, "HSE06-D3(BJ)": 0.94, "rev-vdW-DF2": 0.81, "RPBE": 1.55, "ωB97M-V on a cluster": 1.15}], "agreement": {"margin": 0.03, "all methods but RPBE and ωB97M-V on a cluster": {"on_each_member's_sign": {"agree": 2, "disagree": 0}, "on_each_pair's_order": {"agree": 1, "disagree": 0}}, "all methods": {"on_each_member's_sign": {"agree": 2, "disagree": 0}, "on_each_pair's_order": {"agree": 1, "disagree": 0}}, "HSE06-D3(BJ) against r²SCAN+rVV10": {"on_each_member's_sign": {"agree": 2, "disagree": 0}, "on_each_pair's_order": {"agree": 1, "disagree": 0}, "mean_difference": 0.11, "mean_absolute_difference_as_percent_of_the_mean_size": 12.8, "mean_absolute_difference_in_changes_between_members_as_percent_of_their_mean_size": 78.9}, "rev-vdW-DF2 against r²SCAN+rVV10": {"on_each_member's_sign": {"agree": 2, "disagree": 0}, "on_each_pair's_order": {"agree": 1, "disagree": 0}, "mean_difference": -0.09, "mean_absolute_difference_as_percent_of_the_mean_size": 7.7, "mean_absolute_difference_in_changes_between_members_as_percent_of_their_mean_size": 42.1}, "RPBE against r²SCAN+rVV10": {"on_each_member's_sign": {"agree": 2, "disagree": 0}, "on_each_pair's_order": {"agree": 1, "disagree": 0}, "mean_difference": 0.445, "mean_absolute_difference_as_percent_of_the_mean_size": 38.0, "mean_absolute_difference_in_changes_between_members_as_percent_of_their_mean_size": 65.8}, "ωB97M-V on a cluster against r²SCAN+rVV10": {"on_each_member's_sign": {"agree": 2, "disagree": 0}, "on_each_pair's_order": {"agree": 1, "disagree": 0}, "mean_difference": 0.26, "mean_absolute_difference_as_percent_of_the_mean_size": 22.2, "mean_absolute_difference_in_changes_between_members_as_percent_of_their_mean_size": 47.4}}}, {"quantity": "the adsorption energy, in eV", "methods_and_checks": [{"for": ["F", "I"], "about": "Plane-wave PAW DFT on slabs in VASP 6.6.1, with no zero-point terms. A learned potential proposed the structures, r²SCAN+rVV10 converged them, and any other method is a single point on those. Where 17 saddles from the same search were set against experiments, mostly for small molecules on silicon and metals, r²SCAN+rVV10's energy from the gas was off by 0.38 eV on average (70% of their mean size), and too low in 16. Against seven measured activation energies of eliminations from silanes, halodisilanes and germanes in the gas, r²SCAN+rVV10 with zero-point terms was off by 0.18 eV on average (8%), and missed our mark on the changes between like reactions (0.28 eV off, or about 100% of their mean size). On those molecules ωB97M-V (7%) and CCSD(T) (5%) met our marks. The highest step of one atom's removal didn't predict the measured activation energies of eight whole etches of Si and SiO₂, and missed our mark. Three of those, all by halogens or their atoms, had a stage for which no path to a stable product was found, and the other five were off by 0.8 eV on average (about 80%). These checks, and any counts of repeated searches, are from calculations in our DFT code, another code. The quickest 26 of 28 steps that were searched afresh in both codes had the same sort of outcome, though in one a search found only a part of the path. Their r²SCAN+rVV10 barriers and other energies differed by a mean 0.018 eV (under 2%), and by at most 0.05 eV but for two reaction energies (0.13 and 0.28 eV), whose searches probably found different products. The other 2 weren't compared. RPBE has no dispersion term, so can put a state that dispersion binds, as it does a large adsorbed molecule, far too high. The methods' agreement is therefore also counted without it. A value “on a cluster” is a hybrid's on the slab, corrected to the named method on a cluster that is cut from it, and so isn't independent of that hybrid's."}, {"for": ["Cl", "Br"], "about": "Plane-wave PAW DFT on slabs in VASP 6.6.1, with no zero-point terms. A learned potential proposed the structures, r²SCAN+rVV10 converged them, and any other method is a single point on those. Where 17 saddles from the same search were set against experiments, mostly for small molecules on silicon and metals, r²SCAN+rVV10's energy from the gas was off by 0.38 eV on average (70% of their mean size), and too low in 16. Against seven measured activation energies of eliminations from silanes, halodisilanes and germanes in the gas, r²SCAN+rVV10 with zero-point terms was off by 0.18 eV on average (8%), and missed our mark on the changes between like reactions (0.28 eV off, or about 100% of their mean size). On those molecules ωB97M-V (7%) and CCSD(T) (5%) met our marks. The highest step of one atom's removal didn't predict the measured activation energies of eight whole etches of Si and SiO₂, and missed our mark. Three of those, all by halogens or their atoms, had a stage for which no path to a stable product was found, and the other five were off by 0.8 eV on average (about 80%). These checks, and any counts of repeated searches, are from calculations in our DFT code, another code. The quickest 26 of 28 steps that were searched afresh in both codes had the same sort of outcome, though in one a search found only a part of the path. Their r²SCAN+rVV10 barriers and other energies differed by a mean 0.018 eV (under 2%), and by at most 0.05 eV but for two reaction energies (0.13 and 0.28 eV), whose searches probably found different products. The other 2 weren't compared. RPBE has no dispersion term, so can put a state that dispersion binds, as it does a large adsorbed molecule, far too high. The methods' agreement is therefore also counted without it."}], "members": [{"member": "F", "r²SCAN+rVV10": -0.48, "HSE06-D3(BJ)": -0.41, "rev-vdW-DF2": -0.44, "RPBE": -0.13, "ωB97M-V on a cluster": -0.41}, {"member": "Cl", "r²SCAN+rVV10": -0.22, "HSE06-D3(BJ)": -0.27, "rev-vdW-DF2": -0.24, "RPBE": -0.01}, {"member": "Br", "r²SCAN+rVV10": -0.22, "HSE06-D3(BJ)": -0.29, "rev-vdW-DF2": -0.24, "RPBE": 0.0}, {"member": "I", "note": "Its own record lists a doubt.", "r²SCAN+rVV10": -0.25, "HSE06-D3(BJ)": -0.37, "rev-vdW-DF2": -0.27, "RPBE": 0.19, "ωB97M-V on a cluster": -0.32}], "agreement": {"margin": 0.03, "all methods but RPBE and ωB97M-V on a cluster": {"on_each_member's_sign": {"agree": 4, "disagree": 0}, "on_each_pair's_order": {"agree": 3, "disagree": 0, "too_close_to_tell": 3}}, "all methods": {"on_each_member's_sign": {"agree": 1, "disagree": 1, "too_close_to_tell": 2}, "on_each_pair's_order": {"agree": 3, "disagree": 2, "too_close_to_tell": 1}}, "HSE06-D3(BJ) against r²SCAN+rVV10": {"on_each_member's_sign": {"agree": 4, "disagree": 0}, "on_each_pair's_order": {"agree": 3, "disagree": 0, "too_close_to_tell": 3}, "mean_difference": -0.0425, "mean_absolute_difference_as_percent_of_the_mean_size": 26.5, "mean_absolute_difference_in_changes_between_members_as_percent_of_their_mean_size": 72.8}, "rev-vdW-DF2 against r²SCAN+rVV10": {"on_each_member's_sign": {"agree": 4, "disagree": 0}, "on_each_pair's_order": {"agree": 3, "disagree": 0, "too_close_to_tell": 3}, "mean_difference": -0.005, "mean_absolute_difference_as_percent_of_the_mean_size": 8.5, "mean_absolute_difference_in_changes_between_members_as_percent_of_their_mean_size": 22.2}, "RPBE against r²SCAN+rVV10": {"on_each_member's_sign": {"agree": 1, "disagree": 1, "too_close_to_tell": 2}, "on_each_pair's_order": {"agree": 3, "disagree": 0, "too_close_to_tell": 3}, "mean_difference": 0.305, "mean_absolute_difference_as_percent_of_the_mean_size": 104.3, "mean_absolute_difference_in_changes_between_members_as_percent_of_their_mean_size": 101.2}, "ωB97M-V on a cluster against r²SCAN+rVV10": {"on_each_member's_sign": {"agree": 2, "disagree": 0}, "on_each_pair's_order": {"agree": 1, "disagree": 0}, "mean_difference": 0.0, "mean_absolute_difference_as_percent_of_the_mean_size": 19.2, "mean_absolute_difference_in_changes_between_members_as_percent_of_their_mean_size": 60.9}}}, {"quantity": "the reaction energy, in eV", "methods_and_checks": [{"for": ["F", "I"], "about": "Plane-wave PAW DFT on slabs in VASP 6.6.1, with no zero-point terms. A learned potential proposed the structures, r²SCAN+rVV10 converged them, and any other method is a single point on those. Where 17 saddles from the same search were set against experiments, mostly for small molecules on silicon and metals, r²SCAN+rVV10's energy from the gas was off by 0.38 eV on average (70% of their mean size), and too low in 16. Against seven measured activation energies of eliminations from silanes, halodisilanes and germanes in the gas, r²SCAN+rVV10 with zero-point terms was off by 0.18 eV on average (8%), and missed our mark on the changes between like reactions (0.28 eV off, or about 100% of their mean size). On those molecules ωB97M-V (7%) and CCSD(T) (5%) met our marks. The highest step of one atom's removal didn't predict the measured activation energies of eight whole etches of Si and SiO₂, and missed our mark. Three of those, all by halogens or their atoms, had a stage for which no path to a stable product was found, and the other five were off by 0.8 eV on average (about 80%). These checks, and any counts of repeated searches, are from calculations in our DFT code, another code. The quickest 26 of 28 steps that were searched afresh in both codes had the same sort of outcome, though in one a search found only a part of the path. Their r²SCAN+rVV10 barriers and other energies differed by a mean 0.018 eV (under 2%), and by at most 0.05 eV but for two reaction energies (0.13 and 0.28 eV), whose searches probably found different products. The other 2 weren't compared. RPBE has no dispersion term, so can put a state that dispersion binds, as it does a large adsorbed molecule, far too high. The methods' agreement is therefore also counted without it. A value “on a cluster” is a hybrid's on the slab, corrected to the named method on a cluster that is cut from it, and so isn't independent of that hybrid's."}, {"for": ["Cl", "Br"], "about": "Plane-wave PAW DFT on slabs in VASP 6.6.1, with no zero-point terms. A learned potential proposed the structures, r²SCAN+rVV10 converged them, and any other method is a single point on those. Where 17 saddles from the same search were set against experiments, mostly for small molecules on silicon and metals, r²SCAN+rVV10's energy from the gas was off by 0.38 eV on average (70% of their mean size), and too low in 16. Against seven measured activation energies of eliminations from silanes, halodisilanes and germanes in the gas, r²SCAN+rVV10 with zero-point terms was off by 0.18 eV on average (8%), and missed our mark on the changes between like reactions (0.28 eV off, or about 100% of their mean size). On those molecules ωB97M-V (7%) and CCSD(T) (5%) met our marks. The highest step of one atom's removal didn't predict the measured activation energies of eight whole etches of Si and SiO₂, and missed our mark. Three of those, all by halogens or their atoms, had a stage for which no path to a stable product was found, and the other five were off by 0.8 eV on average (about 80%). These checks, and any counts of repeated searches, are from calculations in our DFT code, another code. The quickest 26 of 28 steps that were searched afresh in both codes had the same sort of outcome, though in one a search found only a part of the path. Their r²SCAN+rVV10 barriers and other energies differed by a mean 0.018 eV (under 2%), and by at most 0.05 eV but for two reaction energies (0.13 and 0.28 eV), whose searches probably found different products. The other 2 weren't compared. RPBE has no dispersion term, so can put a state that dispersion binds, as it does a large adsorbed molecule, far too high. The methods' agreement is therefore also counted without it."}], "members": [{"member": "F", "r²SCAN+rVV10": -0.13, "HSE06-D3(BJ)": 0.06, "rev-vdW-DF2": 0.0, "RPBE": 0.29, "ωB97M-V on a cluster": -0.1}, {"member": "Cl", "r²SCAN+rVV10": -0.13, "HSE06-D3(BJ)": -0.04, "rev-vdW-DF2": -0.1, "RPBE": 0.23}, {"member": "Br", "r²SCAN+rVV10": -0.29, "HSE06-D3(BJ)": -0.25, "rev-vdW-DF2": -0.28, "RPBE": 0.05}, {"member": "I", "note": "Its own record lists a doubt.", "r²SCAN+rVV10": -0.44, "HSE06-D3(BJ)": -0.46, "rev-vdW-DF2": -0.45, "RPBE": -0.09, "ωB97M-V on a cluster": -0.43}], "agreement": {"margin": 0.03, "all methods but RPBE and ωB97M-V on a cluster": {"on_each_member's_sign": {"agree": 3, "disagree": 1}, "on_each_pair's_order": {"agree": 5, "disagree": 0, "too_close_to_tell": 1}}, "all methods": {"on_each_member's_sign": {"agree": 1, "disagree": 3}, "on_each_pair's_order": {"agree": 5, "disagree": 0, "too_close_to_tell": 1}}, "HSE06-D3(BJ) against r²SCAN+rVV10": {"on_each_member's_sign": {"agree": 3, "disagree": 1}, "on_each_pair's_order": {"agree": 5, "disagree": 0, "too_close_to_tell": 1}, "mean_difference": 0.075, "mean_absolute_difference_as_percent_of_the_mean_size": 34.3, "mean_absolute_difference_in_changes_between_members_as_percent_of_their_mean_size": 62.4}, "rev-vdW-DF2 against r²SCAN+rVV10": {"on_each_member's_sign": {"agree": 3, "disagree": 0, "too_close_to_tell": 1}, "on_each_pair's_order": {"agree": 5, "disagree": 0, "too_close_to_tell": 1}, "mean_difference": 0.04, "mean_absolute_difference_as_percent_of_the_mean_size": 18.2, "mean_absolute_difference_in_changes_between_members_as_percent_of_their_mean_size": 40.4}, "RPBE against r²SCAN+rVV10": {"on_each_member's_sign": {"agree": 1, "disagree": 3}, "on_each_pair's_order": {"agree": 5, "disagree": 0, "too_close_to_tell": 1}, "mean_difference": 0.367, "mean_absolute_difference_as_percent_of_the_mean_size": 148.5, "mean_absolute_difference_in_changes_between_members_as_percent_of_their_mean_size": 22.9}, "ωB97M-V on a cluster against r²SCAN+rVV10": {"on_each_member's_sign": {"agree": 2, "disagree": 0}, "on_each_pair's_order": {"agree": 1, "disagree": 0}, "mean_difference": 0.02, "mean_absolute_difference_as_percent_of_the_mean_size": 7.0, "mean_absolute_difference_in_changes_between_members_as_percent_of_their_mean_size": 6.5}}}]}